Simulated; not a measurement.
{"formula": "Mg5In3", "space_group": "Cmmm", "property": "electric field gradients and quadrupole couplings", "method": {"name": "r²SCAN", "program": "dft", "known_error": "In our tests on 74 crystals, 83 quadrupole couplings of various elements lay typically 10% from the measured ones, and within 25% four times in five, though small ones can be far off."}, "notes": ["The gradients are for atoms at rest. Vzz is the tensor's principal value of largest size. A coupling is the size of eQVzz/h, for the isotope's tabulated quadrupole moment Q (Stone, IAEA, INDC(NDS)-0833, 2021). A site's number counts its element's sites in the structure's order.", "Spin–orbit coupling is left out, which can move the gradients at and beside In. In our tests it moved some heavy elements' by next to nothing, and Bi's in Bi₂Se₃ by over half."], "caution": "Some of these results are doubtful; see the notes after them.", "structure": {"cell": {"a": 8.743, "b": 9.122, "c": 4.517}, "sites": [["Mg", "2a", 0, 0, 0], ["Mg", "4e", 0.25, 0.25, 0], ["Mg", "4h", 0.2627, 0, 0.5], ["In", "2b", 0.5, 0, 0], ["In", "4j", 0, 0.231, 0.5]], "relaxed_in": "r²SCAN", "starting_structure": "a calculated one from the Alexandria database"}, "values": {"sites": {"Mg1": {"Vzz_1e21_V_per_m2": -0.2, "asymmetry": 0.61, "isotope": "25Mg", "quadrupole_coupling_size_MHz": 0.977, "highest_NQR_line_MHz": 0.275}, "Mg2": {"Vzz_1e21_V_per_m2": 0.31, "asymmetry": 0.76, "isotope": "25Mg", "quadrupole_coupling_size_MHz": 1.48, "highest_NQR_line_MHz": 0.407}, "Mg3": {"Vzz_1e21_V_per_m2": -0.1, "asymmetry": 0.01, "isotope": "25Mg", "quadrupole_coupling_size_MHz": 0.479, "highest_NQR_line_MHz": 0.144}, "In1": {"Vzz_1e21_V_per_m2": -5.98, "asymmetry": 0.87, "Vzz_axis": "along a", "isotope": "115In", "quadrupole_coupling_size_MHz": 112, "highest_NQR_line_MHz": 17.4}, "In2": {"Vzz_1e21_V_per_m2": 2.53, "asymmetry": 0.61, "Vzz_axis": "along b", "isotope": "115In", "quadrupole_coupling_size_MHz": 47.2, "highest_NQR_line_MHz": 7.62}}}, "ground_state": {"method": "r²SCAN", "program": "dft", "energy_above_hull_meV_per_atom": 5, "magnetic_order": "none"}, "notes_on_the_results": {"notes": ["At In1, a coarser mesh of k-points changes the gradient by 6%.", "At In2, a coarser mesh of k-points changes the gradient by 10%.", "By Löwdin's projections, In1's p orbital along the axis of Vzz holds 1.22 electrons, and the two across it 0.84 each on average; In2's p orbital along the axis of Vzz holds 0.99 electrons, and the two across it 1.11 each on average. These counts move charge from anions to cations, so they compare only between sites with like neighbours, and to about 0.03 electron. In our tests such counts followed large changes of a gradient, but not always those of about 10%.", "At Mg1, Mg2 and Mg3, a coarser mesh of k-points may change the gradient by up to a quarter, or by 0.04 × 10²¹ V/m² where it is small.", "Where the asymmetry is near 1, Vzz's sign and axis say little."]}, "run_times": {"this_property": ["r²SCAN single point with electric field gradients, 2 runs (8 atoms): 10 s (1,000 k-points) and 13 s (2,178 k-points) on 16 vCPUs (AMD EPYC).", "r²SCAN single point (8 atoms, 512 k-points): 23 s on 4 vCPUs (AMD EPYC).", "Together these used 7.7 vCPU-minutes."]}}